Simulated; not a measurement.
{"material": "amorphous Sn₅₈Ga₃₀W₁₂ oxide", "nominal_atomic_percent": {"Ga": 10.1, "O": 66.33, "Sn": 19.53, "W": 4.04}, "how_its_cells_were_made": "The learned potential PET-MAD-S 1.6 cooled 6 melts of about 99 atoms (starting temperature 3300 to 3700 K) at 74 to 82 K/ps, with its pressure corrected to DFT's, to 45% of their starting temperature, and then to 300 K in a few ps. VASP, in r²SCAN+rVV10 without spin, then relaxed each glass's atoms and volume at 0 K. Springs kept the hot anions from pairing. So fast a quench leaves more disorder than a real glass has, and the composition may really crystallise or unmix.", "cells": 6, "density": {"method": "The volume that VASP's r²SCAN+rVV10 gave after the learned potential's quench.", "known_error": "It was 4% from the measured density (root mean square) in 45 oxide glasses and dense films.", "g_per_cm3": 6.38}, "thermal_conductivity": {"method": "Calculated by the harmonic theory of Allen and Feldman, in r²SCAN+rVV10 without spin, by our plane-wave PAW DFT code. That relaxed each cell's atoms again at its volume, to 0.003 eV/Å, and found its force constants by perturbation theory, at 500 eV and Γ. They were interpolated to 4×4×4 wavevectors, with the long-ranged forces of the Born charges. A mode's diffusivity sums its couplings to the others by the heat flux, and we gave that sum's delta function a Gaussian's standard deviation of 1.1 meV, which is four spacings of the lower half of the modes. The modes have Bose–Einstein statistics, and the structure is frozen at every temperature. Anharmonicity, the long free paths of sound waves, any electrons' heat and a film's interfaces are left out.", "known_error": "It usually reads low, and it failed its check on films. For about 55 bulk oxide glasses at room temperature, it gave a median 0.8 of the measured value, and 0.65 to 1.1 for eight in ten. About a quarter of those were measured as diffusivities, which we multiplied by our own heat capacities. For 19 oxide and nitride films the median was 0.8 too, but that range was 0.5 to 1.6, and it predicted the changes between one laboratory's films no better than assuming none. In–Zn and In–Ga–Zn oxides read 0.45 to 0.75, and no oxide of Hf or Zr could be checked. Other temperatures are nearly unchecked, and the cold values can be much lower still, as Si₃N₄'s was at 100 K.", "numerical_tests": "In tests on three to fourteen oxide cells each, other k-points, a higher cutoff or HSE06 moved the value at 300 K by under 2%. Twice the atoms moved Al₂O₃'s by 2%, and SiO₂'s by −1 ± 8%. VASP's force constants, with our own sum, agreed within 3% in two cells.", "at_300_k_w_per_m_k": 0.774, "its_standard_error_over_the_cells": 0.02, "by_cell_at_300_k_w_per_m_k": {"1": 0.813, "2": 0.673, "3": 0.796, "4": 0.799, "5": 0.789, "6": 0.776}, "thermal_diffusivity_at_300_k_mm2_per_s": 0.316, "by_temperature_w_per_m_k": {"100 K": 0.411, "150 K": 0.554, "200 K": 0.654, "250 K": 0.724, "300 K": 0.774, "400 K": 0.837, "500 K": 0.873, "600 K": 0.894}}, "minimum_thermal_conductivity": {"method": "Cahill and Pohl's formula, for comparison, with the speeds of sound from Voigt's averages of VASP's r²SCAN+rVV10 elastic constants. For those a learned potential proposed how the ions follow a strain.", "known_error": "For about 75 oxides and nitrides, the value at 300 K was a median 1.0 times the measured one, and 0.7 to 1.6 for eight in ten. Such cells' Young's moduli average about a fifth under the measured ones, so the speeds are probably a tenth low.", "longitudinal_and_transverse_speeds_km_per_s": [4.93, 2.62], "at_300_k_w_per_m_k": 0.94, "at_high_temperature_w_per_m_k": 1.0}, "thermodynamics": {"method": "Our harmonic sums over the same r²SCAN+rVV10 modes of our DFT code, at constant volume.", "known_error": "They weren't checked against measurements. They leave out anharmonicity, expansion, the glass transition and the configurational entropy.", "heat_capacity_j_per_g_k": {"100 K": 0.159, "150 K": 0.239, "200 K": 0.301, "250 K": 0.348, "300 K": 0.383, "400 K": 0.43, "500 K": 0.456, "600 K": 0.473}, "vibrational_entropy_at_300_k_j_per_k_and_mole_of_atoms": 19.4, "zero_point_energy_mev_per_atom": 70.9}, "vibrations": {"method": "Our sums over the same harmonic r²SCAN+rVV10 modes and Allen–Feldman diffusivities of our DFT code, with the cells pooled. A participation ratio is 1 where all atoms share a mode's energy equally.", "known_error": "They weren't checked against measurements. In four cells of various glasses, VASP's wavenumbers agreed within about 5 cm⁻¹ (root mean square). So small a cell describes the lowest band poorly, and overstates a localised mode's participation ratio.", "columns": ["per cent of the modes", "their mean diffusivity in mm²/s", "per cent of the conductivity at 300 K", "their mean participation ratio at Γ", "per cent of the infrared intensity at Γ, by the Born charges of every cell"], "by_wavenumber_per_cm": {"0 to 100": [8.6, 0.561, 20.3, 0.25, 0.9], "100 to 200": [18.8, 0.395, 30.4, 0.35, 4.7], "200 to 300": [17.6, 0.311, 20.8, 0.4, 14.0], "300 to 400": [12.7, 0.22, 9.5, 0.33, 14.3], "400 to 500": [11.5, 0.208, 7.0, 0.25, 17.7], "500 to 600": [10.1, 0.23, 5.7, 0.23, 18.8], "600 to 700": [8.6, 0.215, 3.8, 0.18, 12.1], "700 to 800": [7.6, 0.164, 2.0, 0.14, 10.2], "800 to 900": [2.8, 0.137, 0.5, 0.07, 5.5], "900 to 1000": [1.4, 0.021, 0.0, 0.03, 1.7], "1000 to 1100": [0.2, 0.008, 0.0, 0.03, 0.1]}}, "dielectric_response": {"method": "Perturbation theory in r²SCAN+rVV10 by our DFT code, on a shifted 2×2×2 mesh, with the ions' part from the harmonic modes at Γ. One soft mode can dominate that part in a cell, so these are medians over every cell.", "known_error": "These weren't themselves checked against measurements. In 356 oxide cells both constants were a median 2% above those of a method in VASP, whose static constant erred by about 25% against measured oxides. That one was 1.6 to 1.8 times too high for five of nine films with much La or Zr, and only 0.4 to 0.6 of the four highest measured constants, those of Nb₂O₅, SrTa₂O₆, LaLuO₃ and a bismuth borate.", "electronic_dielectric_constant": 4.18, "static_dielectric_constant": 14.2, "mean_born_charges_e": {"Ga": 3.17, "O": -2.08, "Sn": 4.22, "W": 5.61}}, "run_times": ["r²SCAN+rVV10 relaxation, perturbation theory with a field and Allen–Feldman sums in our DFT code, 6 runs (98 to 101 atoms): 551 to 770 s each on 16 vCPUs (AMD EPYC)."]}